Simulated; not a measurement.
{"formula": "MgV2O2F8", "space_group": "C2/m", "property": "large polarons", "method": {"name": "r²SCAN+rVV10, by Fröhlich's model and Feynman's solution of it, from the band masses, the Born charges and the vibrations at Γ, with the response to a field in r²SCAN", "program": "dft", "known_error": "In our tests on six simple semiconductors and halides, the electrons' coupling lay within 20% of the value that follows from measurements in five (listed by Devreese, arXiv:cond-mat/0004497) and was half of it in CuCl (whose measured phonon we took from memory), and holes, edges of d or f bands and compounds of Pb, Bi or Po weren't tested."}, "notes": ["Masses are in electron masses, at the polar phonons' energy from each band edge, and α is the Fröhlich coupling. The model leaves out short-range forces, which can trap a carrier whatever its α.", "Here k is in the reciprocal vectors of the cell that is given.", "The remaining notes are on the crystal's structure and ground state.", "In our tests on thirteen oxides of pentavalent V, the gap in r²SCAN was from 13% narrower than the measured one to 30% wider, and more often wider."], "caution": "Some of these results are doubtful; see the notes after them.", "structure": {"cell": {"a": 8.445, "b": 6.393, "c": 7.465, "beta": 117.15}, "sites": [["Mg", "2a", 0, 0, 0], ["V", "4i", 0.3114, 0, 0.7783], ["O", "4i", 0.2315, 0, 0.5455], ["F", "4i", 0.1139, 0, 0.8197], ["F", "4i", 0.452, 0, 0.138], ["F", "8j", 0.1686, 0.2191, 0.1657]], "relaxed_in": "r²SCAN+rVV10", "starting_structure": "a guess, made by putting other elements into another crystal's structure, and relaxing or resizing it with learned potentials"}, "values": {"electron_frohlich_coupling": 14.3, "electron_polaron_binding_meV": null, "electron_polaron_mass_m_e": null, "hole_frohlich_coupling": 11.9, "hole_polaron_binding_meV": null, "hole_polaron_mass_m_e": null, "mean_longitudinal_polar_phonon_meV": 62}, "ground_state": {"method": "r²SCAN+rVV10", "program": "dft", "energy_above_hull_meV_per_atom": 0, "magnetic_order": "none"}, "notes_on_the_results": {"notes": ["ε∞ is 2.30 and ε₀ is 4.60, and 1/ε∞ − 1/ε₀, as a mean over directions, is 0.215. The longitudinal polar modes that screen most lie between 32 and 92 meV.", "Electrons, at the zone-boundary point k = (0, 0, 0.5): the conductivity mass is 13, and α uses ⟨√m⟩² = 20, over 2 bands. Summed over the polar modes, α is 14.35, and with a mean phonon of 61 meV the length √(ħ/2mω) is 1.7 Å. The polaron is bound by 1510 meV, and its mass is 35000. With the band's anisotropy, the coupling is taken to add to the polaron's mass as α = 19.72 would in a round band. The bands' mixing, which is left out, would make the polaron heavier. By direction and band, the masses run from about 4.8 to 540 or more, so one mass stands for them only roughly. The polaron's binding and mass count as no value, since so strongly coupled a carrier may well trap itself and hop, which a large polaron's model doesn't describe.", "Holes, at a point near k = (0, 0.18, 0.5): the conductivity mass is 10, and α uses ⟨√m⟩² = 13. Summed over the polar modes, α is 11.89, and with a mean phonon of 62 meV the length √(ħ/2mω) is 2.2 Å. The polaron is bound by 1110 meV, and its mass is 8000. With the band's anisotropy, the coupling is taken to add to the polaron's mass as α = 15.01 would in a round band. By direction and band, the masses run from about 4.2 to 29 or more, so one mass stands for them only roughly. The polaron's binding and mass count as no value, since so strongly coupled a carrier may well trap itself and hop, which a large polaron's model doesn't describe. Another valley at a point near k = (0.62, 0.04, 0.1), 0.08 eV further from the gap, is left out."]}, "run_times": {"this_property": ["r²SCAN+rVV10 finite-difference Γ-point phonons with their ground state (13 atoms, 60 k-points): 51 s on 16 vCPUs (AMD EPYC).", "r²SCAN DFPT permittivity and Born charges with their ground state (13 atoms, 60 k-points, further k-points of its own for the field's response): 13 s on 16 vCPUs (AMD EPYC).", "r²SCAN+rVV10 single point with band energies, 2 runs (13 atoms, 60 k-points): 6 s (bands at 105 k-points) and 10 s (bands at 197 k-points) on 16 vCPUs (AMD EPYC).", "r²SCAN+rVV10 single point with band energies, 4 runs (13 atoms, 60 k-points): from 5 s (bands at 1 k-point) to 10 s (bands at 33 k-points) on 4 vCPUs (AMD EPYC), summing to 30 s.", "Together these used 23 vCPU-minutes."]}}